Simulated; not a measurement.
{"formula": "Na4CdP2", "space_group": "R-3m", "property": "surface energy and band edges", "of": {"face": "(1 0 -1 1)", "termination": "Na, with Na at 0.85 Å and P at 1.32 Å beneath it as cut"}, "method": {"name": "r²SCAN+rVV10 on a slab, with HSE06 for the band edges that are marked so", "program": "dft", "known_error": "In our tests on ten faces, ionisation energies were on average 0.4 eV off in HSE06 and 0.8 in r²SCAN, and up to 1.1 and 1.7 too low (MgO), and seven faces' affinities 0.3 and 0.4 eV off on average, and up to 0.9 and 1.2; the surface energy is untested."}, "notes": ["The cut breaks 9.3 Na–P (2.92 to 2.99 Å) bonds per nm², for the two new faces together.", "The slab is bare and stoichiometric. A learned potential (PET-OMat) chose its cut and starting positions, from which r²SCAN+rVV10 relaxed it, with its middle held. A reconstruction may have been missed.", "The remaining notes are on the crystal's structure and ground state.", "The gap in r²SCAN+rVV10 is typically 20 to 30% too narrow, by our tests."], "values": {"surface_energy_J_per_m2": 0.35, "ionisation_energy_eV": 2.93, "electron_affinity_eV": 1.78, "ionisation_energy_hse06_eV": 3.1, "electron_affinity_hse06_eV": 1.65, "gap_at_face_eV": 1.15, "tensile_surface_stress_averaged_over_directions_N_per_m": 0.6, "outer_atoms_move_out_from_slab_middle_A": {"Na": -0.02}}, "structure": {"cell": {"a": 4.968, "c": 25.486}, "sites": [["Na", "6c", 0, 0, 0.2065], ["Na", "6c", 0, 0, 0.4057], ["Cd", "3a", 0, 0, 0], ["P", "6c", 0, 0, 0.0938]], "relaxed_in": "r²SCAN+rVV10", "starting_structure": "a calculated one from the Materials Project", "slab": {"atoms": 42, "thickness_A": 25.5, "surface_cell": {"a": 4.97, "b": 8.97, "gamma": 106.1}}}, "ground_state": {"method": "r²SCAN+rVV10", "program": "dft", "energy_above_hull_meV_per_atom": 19, "magnetic_order": "none"}, "run_times": {"this_property": ["The learned potential PET-OMat, first guess at the structure, which DFT may not use (7 atoms): 11 s on 4 vCPUs (AMD EPYC).", "The learned potential PET-OMat, screening and relaxations of candidate slabs, 3 runs (at most 128 atoms): from 58 s (1 face) to 5.0 min (14 faces) on 16 vCPUs (AMD EPYC), summing to 7.1 min.", "r²SCAN+rVV10 relaxation in a fixed cell (14 atoms, 16 k-points, cell with vacuum, 4 steps): 14 s on 4 vCPUs (AMD EPYC).", "r²SCAN+rVV10 relaxation in a fixed cell, 5 runs (cell with vacuum): from 7 s (21 atoms, 16 k-points, 2 steps) to 38 s (42 atoms, 8 k-points, 4 steps) on 16 vCPUs, summing to 1.9 min.", "r²SCAN+rVV10 single point, 7 runs: from 7 s (7 atoms, 75 k-points) to 26 s (28 atoms, 6 k-points, cell with vacuum) on 4 vCPUs (AMD EPYC), summing to 80 s.", "r²SCAN+rVV10 single point, 5 runs (cell with vacuum): from 7 s (28 atoms, 9 k-points) to 23 s (42 atoms, 10 k-points) on 16 vCPUs, summing to 83 s.", "r²SCAN+rVV10 single point with band energies, 3 runs (cell with vacuum): from 10 s (21 atoms, 25 k-points, bands at 12 k-points) to 44 s (42 atoms, 15 k-points, bands at 26 k-points) on 16 vCPUs (AMD EPYC), summing to 91 s.", "r²SCAN+rVV10 single point with band energies, 2 runs (7 atoms, bands at 1 k-point): 5 s (49 k-points) and 6 s (108 k-points) on 4 vCPUs (AMD EPYC).", "HSE06 single point with band energies (7 atoms, 108 k-points, bands at 2 k-points): 18 s on 16 vCPUs (AMD EPYC).", "HSE06 single point, 3 runs (cell with vacuum): from 11 s (14 atoms, 9 k-points) to 46 s (28 atoms, 9 k-points) on 16 vCPUs (AMD EPYC), summing to 96 s.", "Together these used 3.8 vCPU-hours.", "These runs were for 3 cuts of its faces together."]}}